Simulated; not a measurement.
{"material": "LaGa₂ on Si(111)", "family": "metallic compounds on silicon and germanium", "design": {"semiconductor": "Si", "face": "(111)", "contact": "LaGa2"}, "name": "LaGa₂ on Si(111)", "semiconductor": "Si", "semiconductor_face": "(111)", "contact": "LaGa2", "contact_structure": "relaxed from COD 8101139", "contact_space_group": "P6/mmm", "spin": "none, so any magnetic order is left out", "terminating_element": null, "segregated_element": null, "method": "Periodic cells of alternating semiconductor and contact, each with two interfaces and its own orientation of the contact, which takes the strain. The learned potential PET-MAD chose each cell's endings and arrangement. Our DFT code then relaxed all but the semiconductor's middle in r²SCAN (PAW, 480 eV). A barrier joins r²SCAN's Fermi level to the bulk's HSE06 band edges through the electrostatic potential in that middle, with spin–orbit coupling in the valence edge. It and the interface energy are means of the cell's two interfaces. The interface energy is against the bulk semiconductor and the strained contact, whose strain energy is the learned potential's, at the chemical potentials given, which are in the middle of any range that is left free, and against the pure element for any added atoms. That with no reservoir has each cell at the potentials that favour it least, of those that the two crystals allow. A relaxation has settled once its forces are under 0.12 eV/Å and the next step promises under 0.03 eV, or once they are under 0.35 eV/Å and two steps have gained under 0.03 eV.", "check_against_measurements": {"summary": "This method failed its comparison with measurements on such contacts. Against published barriers of 12 compound contacts on Si and Ge, half of them sputtered nitrides and most with one reading, it was 0.30 eV off (root mean square). The difference between two contacts was 0.36 eV off, which is worse than the 0.26 eV of predicting none, and had the right sign in only 7 of 18 pairs that differ by 0.2 eV or more. Three of the nitrides, including the worst miss, had an amorphous layer at the interface, which the calculation lacks, but it fails without them too. SiGe and interface energies are unchecked. So these values are this method's, and aren't known to be a real contact's.", "properties": {}}, "notes": ["with one cell, the barrier is that of the arrangement found, and another search could give a different one", "every interface is clean and at 0 K; the search lets the outer 3 to 4 Å of each crystal mix, which for a reactive metal can take up most or all of the contact, as that may be only 11 Å thick", "the search is short and can miss the lowest arrangement, and the barriers have no image lowering or band bending", "the k-mesh is shifted to leave out the zone's centre, so states at a band's very edge aren't sampled; a negative barrier means that the Fermi level lies in the band, and its size is rough", "VASP supplied the band edges' small steps from the k-mesh to the true extrema, and the spin–orbit shift"], "electron_barrier_eV": 0.3, "hole_barrier_eV": 0.82, "hse06_band_gap_eV": 1.12, "interface_energy_J_per_m2": 0.53, "interface_energy_with_no_reservoir_J_per_m2": 1.11, "values_are": "means over the cells", "cells_without_a_result": 0, "barrier_standard_error_eV": 0.18, "barrier_standard_error_is": "from the difference between a cell's two interfaces", "chemical_potentials_against_the_elements_eV": {"Si": 0.0, "La": -1.23, "Ga": -0.62}, "cells": [{"contact_face": "(0001)", "contact_strains_percent": [3.4, 3.4], "area_angstrom2": 51.3, "formula": "Ga18La12Si67", "electron_barrier_eV": 0.3, "hole_barrier_eV": 0.82, "interface_energy_J_per_m2": 0.53, "rough_electron_barriers_at_the_semiconductors_upper_and_lower_faces_from_the_field_in_its_middle_eV": [0.48, 0.12], "k_mesh": [4, 4, 1], "largest_force_eV_per_angstrom": 0.101, "relaxation_settled": true, "thickest_mixed_layer_angstrom": 0.0, "contact_atoms": 30, "contact_atoms_over_3.6_angstrom_from_the_semiconductors": 20, "structure_from_the_learned_potential": {"lattice_angstrom": [[7.693, 0.0, 0.0], [-3.846, 6.662, 0.0], [-0.792, 3.31, 40.712]], "species": ["Ga", "Ga", "Ga", "Ga", "Ga", "Ga", "La", "La", "La", "Si", "Si", "Si", "Si", "Si", "Si", "Si", "Si", "Si", "Si", "Si", "Si", "Si", "Si", "Si", "Si", "Si", "Si", "Si", "Si", "Si", "Si", "Si", "Si", "Si", "Si", "Si", "Si", "Si", "Si", "Si", "Si", "Si", "Si", "Si", "Si", "Si", "Si", "Si", "Si", "Si", "Si", "Si", "Si", "Si", "Si", "Si", "Si", "Si", "Si", "Si", "Si", "Si", "Si", "Si", "Si", "Si", "Si", "Si", "Si", "Si", "Si", "Si", "Si", "Si", "Si", "Si", "La", "La", "La", "Ga", "Ga", "Ga", "Ga", "Ga", "Ga", "La", "La", "La", "Ga", "Ga", "Ga", "Ga", "Ga", "Ga", "La", "La", "La"], "cartesian_positions_angstrom": [[-3.834, 6.654, -16.939], [-1.422, 6.637, -16.226], [-1.177, 2.089, -16.227], [2.633, 4.577, -16.229], [3.859, 2.217, -16.236], [0.01, 4.436, -16.216], [1.755, 2.933, -13.786], [5.524, 3.686, -13.784], [4.29, 0.053, -13.783], [-2.468, 6.603, -13.746], [3.119, 5.508, -13.754], [-0.624, 1.214, -13.753], [3.859, 2.223, -11.493], [-1.848, 5.735, -11.43], [2.061, 5.41, -11.433], [-0.173, 2.184, -11.432], [1.879, 3.204, -10.619], [4.0, 0.018, -10.619], [5.701, 3.447, -10.621], [3.859, 6.663, -10.548], [-1.934, 3.37, -8.259], [1.906, 3.299, -8.258], [0.048, 6.661, -8.258], [3.853, 6.663, -8.212], [0.006, 4.443, -7.466], [5.787, 1.14, -7.462], [3.823, 4.437, -7.462], [1.949, 1.088, -7.462], [1.923, 1.11, -5.104], [0.0, 4.442, -5.104], [5.77, 1.11, -5.104], [3.846, 4.442, -5.104], [3.846, 2.221, -4.318], [1.923, 5.552, -4.318], [0.0, 2.221, -4.318], [-1.923, 5.552, -4.318], [3.846, 2.221, -1.963], [1.923, 5.552, -1.963], [0.0, 2.221, -1.963], [-1.923, 5.552, -1.963], [-1.923, 3.331, -1.178], [-3.846, 6.662, -1.178], [1.923, 3.331, -1.178], [0.0, 6.662, -1.178], [-1.923, 3.331, 1.178], [-3.846, 6.662, 1.178], [1.923, 3.331, 1.178], [0.0, 6.662, 1.178], [0.0, 4.442, 1.963], [1.923, 1.11, 1.963], [3.846, 4.442, 1.963], [5.77, 1.11, 1.963], [0.0, 4.442, 4.318], [1.923, 1.11, 4.318], [3.846, 4.442, 4.318], [5.77, 1.11, 4.318], [1.923, 5.552, 5.104], [3.846, 2.221, 5.104], [-1.923, 5.552, 5.104], [0.0, 2.221, 5.104], [3.815, 2.181, 7.457], [-0.02, 2.266, 7.46], [1.96, 5.543, 7.465], [-1.934, 5.548, 7.47], [0.024, 6.61, 8.238], [0.015, 0.059, 8.241], [5.702, 3.319, 8.242], [1.925, 3.326, 8.266], [0.071, 6.493, 10.591], [0.07, 0.186, 10.597], [5.571, 3.322, 10.597], [1.931, 3.328, 10.637], [-0.127, 4.216, 11.418], [3.73, 4.67, 11.431], [2.152, 1.103, 11.469], [5.73, 1.103, 11.502], [4.458, 3.119, 13.804], [0.332, 1.019, 13.806], [0.547, 5.747, 13.819], [-2.07, 5.504, 15.673], [1.775, 3.3, 15.678], [5.634, 1.079, 15.98], [-0.761, 3.32, 16.078], [3.072, 5.484, 16.083], [3.027, 1.084, 16.096], [0.515, 1.087, 18.101], [4.351, 3.316, 18.102], [0.49, 5.502, 18.102], [5.639, 1.102, 20.081], [1.757, 3.299, 20.095], [-2.053, 5.501, 20.093], [3.062, 5.524, 20.279], [3.066, 1.081, 20.295], [-0.782, 3.302, 20.567], [0.571, 0.97, 22.4], [4.216, 3.313, 22.4], [0.569, 5.639, 22.4]]}, "structure_relaxed_in_r2scan": {"lattice_angstrom": [[7.693, 0.0, 0.0], [-3.846, 6.662, 0.0], [-0.784, 3.314, 40.856]], "species": ["Ga", "Ga", "Ga", "Ga", "Ga", "Ga", "La", "La", "La", "Si", "Si", "Si", "Si", "Si", "Si", "Si", "Si", "Si", "Si", "Si", "Si", "Si", "Si", "Si", "Si", "Si", "Si", "Si", "Si", "Si", "Si", "Si", "Si", "Si", "Si", "Si", "Si", "Si", "Si", "Si", "Si", "Si", "Si", "Si", "Si", "Si", "Si", "Si", "Si", "Si", "Si", "Si", "Si", "Si", "Si", "Si", "Si", "Si", "Si", "Si", "Si", "Si", "Si", "Si", "Si", "Si", "Si", "Si", "Si", "Si", "Si", "Si", "Si", "Si", "Si", "Si", "La", "La", "La", "Ga", "Ga", "Ga", "Ga", "Ga", "Ga", "La", "La", "La", "Ga", "Ga", "Ga", "Ga", "Ga", "Ga", "La", "La", "La"], "cartesian_positions_angstrom": [[-3.844, 6.627, -16.829], [-1.394, 6.623, -16.247], [-1.173, 2.107, -16.202], [2.593, 4.534, -16.296], [3.845, 2.191, -16.282], [-0.002, 4.426, -16.327], [1.772, 2.886, -13.792], [5.486, 3.696, -13.787], [4.301, 0.068, -13.762], [-2.463, 6.621, -13.761], [3.126, 5.5, -13.784], [-0.645, 1.208, -13.74], [3.864, 2.224, -11.493], [-1.827, 5.723, -11.448], [2.063, 5.388, -11.443], [-0.183, 2.192, -11.444], [1.879, 3.193, -10.608], [4.013, 0.02, -10.612], [5.695, 3.455, -10.608], [3.864, 6.651, -10.564], [-1.932, 3.36, -8.254], [1.906, 3.297, -8.252], [0.046, 6.657, -8.258], [3.854, 6.657, -8.222], [0.003, 4.441, -7.466], [5.786, 1.132, -7.462], [3.825, 4.434, -7.463], [1.944, 1.086, -7.462], [1.923, 1.11, -5.104], [0.0, 4.442, -5.104], [5.77, 1.11, -5.104], [3.846, 4.442, -5.104], [3.846, 2.221, -4.318], [1.923, 5.552, -4.318], [0.0, 2.221, -4.318], [-1.923, 5.552, -4.318], [3.846, 2.221, -1.963], [1.923, 5.552, -1.963], [0.0, 2.221, -1.963], [-1.923, 5.552, -1.963], [-1.923, 3.331, -1.178], [-3.846, 6.662, -1.178], [1.923, 3.331, -1.178], [0.0, 6.662, -1.178], [-1.923, 3.331, 1.178], [-3.846, 6.662, 1.178], [1.923, 3.331, 1.178], [0.0, 6.662, 1.178], [0.0, 4.442, 1.963], [1.923, 1.11, 1.963], [3.846, 4.442, 1.963], [5.77, 1.11, 1.963], [0.0, 4.442, 4.318], [1.923, 1.11, 4.318], [3.846, 4.442, 4.318], [5.77, 1.11, 4.318], [1.923, 5.552, 5.104], [3.846, 2.221, 5.104], [-1.923, 5.552, 5.104], [0.0, 2.221, 5.104], [3.813, 2.178, 7.456], [-0.022, 2.28, 7.462], [1.971, 5.552, 7.46], [-1.936, 5.55, 7.474], [0.029, 6.605, 8.235], [0.019, 0.078, 8.244], [5.688, 3.322, 8.253], [1.929, 3.338, 8.256], [0.054, 6.475, 10.583], [0.083, 0.198, 10.596], [5.559, 3.318, 10.608], [1.941, 3.358, 10.619], [-0.135, 4.2, 11.427], [3.722, 4.708, 11.449], [2.184, 1.133, 11.463], [5.716, 1.082, 11.507], [4.476, 3.115, 13.774], [0.341, 1.021, 13.769], [0.572, 5.727, 13.817], [-2.062, 5.509, 15.645], [1.799, 3.29, 15.649], [5.649, 1.077, 16.031], [-0.751, 3.315, 16.188], [3.087, 5.466, 16.196], [3.029, 1.074, 16.218], [0.502, 1.074, 18.153], [4.356, 3.287, 18.146], [0.507, 5.507, 18.147], [5.648, 1.081, 20.383], [1.792, 3.298, 20.38], [-2.056, 5.515, 20.399], [3.076, 5.497, 20.176], [3.054, 1.064, 20.222], [-0.776, 3.298, 20.308], [0.548, 0.987, 22.521], [4.246, 3.296, 22.514], [0.564, 5.593, 22.508]]}}], "notes_on_the_results": {"notes": ["the search could add or remove atoms at the chemical potentials given, as if from a reservoir, and the interface energy includes what that gained; had the two crystals been their only source, with pure elements left over, the same cells would give 1.11 J/m², or less if those elements reacted in turn"]}, "run_times": ["structure search with the learned potential PET-MAD (97 atoms): 691 s on 16 vCPUs (AMD EPYC).", "r²SCAN relaxation in our DFT code (97 atoms): 131 s on 16 vCPUs (Intel Xeon).", "r²SCAN single point in our DFT code (97 atoms): 146 s on 16 vCPUs (AMD EPYC)."]}